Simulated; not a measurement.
{"formula": "Na3LiMn2O6", "space_group": "C2/m", "property": "magnetic ordering temperature, exchange couplings and magnons", "method": {"name": "r²SCAN+U (U = 1.7 eV on Mn) fit to collinear orders' energies, with a classical Monte Carlo", "program": "The DFT code and UppASD 6.0.2", "known_error": "On oxides and fluorides with a U it was mostly too low, and came within a quarter of the measured ordering temperature for 7 of 9 in our first test but only 1 of 11 in a second, where it gave 0.1 to 2 times the measured one, and it was far too high for a ferromagnetic iodide."}, "notes": ["The couplings are from the energies of collinear orders, with the relaxed crystal held. 20 runs were made, in cells of up to 24 atoms. The k-meshes have 45 to 90 points.", "The magnons are from linear spin-wave theory without anisotropy.", "The Curie–Weiss temperature is much rougher than an ordering temperature, and can have the wrong sign where couplings compete.", "A coupling's neighbours are the number of such pairs that an atom of its first site has, on average.", "With the same couplings, quantum spins S would have mean-field and Curie–Weiss temperatures (S + 1)/S times as large as these classical ones.", "With a U the couplings and magnons may still be too strong. Classical spins order too low, which can hide that in the temperature.", "The remaining notes are on the crystal's structure and ground state.", "In our tests on oxides, the gap in r²SCAN with a U missed measured ones by 0.5 eV on average, and was about as often too wide as too narrow.", "r²SCAN+U can choose the wrong magnetic order, or give one to a crystal that really has none."], "caution": "Some of these results are doubtful; see the notes after them.", "structure": {"cell": {"a": 5.157, "b": 8.952, "c": 5.352, "beta": 106.49}, "sites": [["Na", "2a", 0, 0, 0], ["Na", "4h", 0, 0.1561, 0.5], ["Li", "2d", 0, 0.5, 0.5], ["Mn", "4g", 0, 0.3327, 0], ["O", "4i", 0.3227, 0, 0.7838], ["O", "8j", 0.2504, 0.3132, 0.7961]], "relaxed_in": "r²SCAN+U (U = 1.7 eV on Mn)", "starting_structure": "a calculated one from the Open Quantum Materials Database"}, "values": {"neel_temperature_K": 30, "mean_field_temperature_K": 64, "curie_weiss_temperature_K": -33, "model_keeps_the_order": true, "magnon_bandwidth_meV": 12, "fastest_magnon_speed_km_per_s": 4.0, "slowest_magnon_speed_km_per_s": 0.34, "mean_spins_with_what_they_induce_μB": {"Mn": 3.0}, "chief_couplings": [{"pair": "Mn–Mn", "distance_Å": 2.97, "neighbours": 2, "spins": "opposed", "J_meV": -5.73}, {"pair": "Mn–Mn", "distance_Å": 2.99, "neighbours": 1, "spins": "opposed", "J_meV": -0.23}, {"pair": "Mn–Mn", "distance_Å": 5.16, "neighbours": 4, "spins": "parallel", "J_meV": 0.65}, {"pair": "Mn–Mn", "distance_Å": 5.16, "neighbours": 2, "spins": "parallel", "J_meV": 0.62}, {"pair": "Mn–Mn", "distance_Å": 5.35, "neighbours": 2, "spins": "parallel", "J_meV": 0.07}, {"pair": "Mn–Mn", "distance_Å": 5.45, "neighbours": 2, "spins": "opposed", "J_meV": 0.11}, {"pair": "Mn–Mn", "distance_Å": 5.96, "neighbours": 1, "spins": "opposed", "J_meV": -0.99}, {"pair": "Mn–Mn", "distance_Å": 6.13, "neighbours": 2, "spins": "opposed", "J_meV": -0.04}, {"pair": "Mn–Mn", "distance_Å": 6.29, "neighbours": 2, "spins": "parallel", "J_meV": -0.07}, {"pair": "Mn–Mn", "distance_Å": 6.89, "neighbours": 4, "spins": "parallel", "J_meV": 0.06}, {"pair": "Mn–Mn", "distance_Å": 6.97, "neighbours": 2, "spins": "opposed", "J_meV": 0.03}]}, "ground_state": {"method": "r²SCAN+U", "program": "dft", "energy_above_hull_meV_per_atom": 47, "magnetic_order": "antiferromagnetic"}, "notes_on_the_results": {"notes": ["They are fitted to E = −Σ J e·e over pairs of unit vectors, so a positive J favours parallel spins. There are 11 couplings, out to 7.0 Å, which take in those of longer bonds. The fit has no separate term for 2 bonds within that reach, the shortest at 5.96 Å, so their couplings are either missing or taken in by others. The fit misses the energies by 0.00 meV per spin, where those energies span 14 meV per spin.", "All of one atom's couplings add up to: Mn +16.6 meV. In such a sum each counts as positive where it favours this order. In the model, parallel spins lie 12 meV per spin above this order, with the structure held.", "In the model this order is stable against every small turn, so no spiral, canting or other order lies lower.", "In one direction its order has next to no stiffness, since its layers or chains are hardly coupled or since couplings cancel, and a lone layer or chain of such spins never quite orders. So the Monte Carlo's figure is only an estimate: the temperature at which the order spreads across the finite sample that was simulated, or across one of its layers. Whether and where the real crystal orders would depend on its anisotropy and on quantum fluctuations, which are left out.", "The remaining notes are on the crystal's structure and ground state.", "The crystal lies 47 meV per atom above another structure of this formula, one from Alexandria in space group C2/m too but with its atoms arranged differently."]}, "run_times": {"this_property": ["r²SCAN+U single point, 9 runs (spin-polarised): from 24 s (12 atoms, 90 k-points) to 50 s (24 atoms, 45 k-points) on 4 vCPUs (Intel Xeon), summing to 5.1 min.", "r²SCAN+U single point, 11 runs (24 atoms, 48 k-points, spin-polarised): 9 to 25 s each on 16 vCPUs (Intel Xeon), summing to 2.5 min.", "UppASD, classical Heisenberg Monte Carlo temperature scan with the model's ground state and spin waves (2 spins and 24 couplings per cell, supercells of some thousands of spins): 24 s on 16 vCPUs (Intel Xeon).", "Together these used 67 vCPU-minutes."]}}